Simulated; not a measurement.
{"property": "XPS core-level shifts at a defect", "host": "monoclinic HfO₂", "formula": "HfO2", "space_group": "P2_1/c", "defect": "Zr on a site of Hf next to an interstitial O", "symbol": "Zr_Hf–O_i(-2)", "charge": -2, "series": ["Core-level shifts of Zr in monoclinic HfO₂", "Core-level shifts of the host's atoms around a guest on a site of Hf next to an interstitial O in monoclinic HfO₂"], "method": "Every value is calculated by DFT, and not measured, in the plane-wave PAW program VASP 6.6.1. The cell has 144 sites, on a lattice from r²SCAN in our DFT code, with one mean-value k-point, a cutoff of 410 eV and the PAW files Hf_sv_GW, O and Zr_sv. The start is the lowest state of this charge in an earlier search of many sites, shapes and spins, in r²SCAN and HSE06. Its relaxation is in the meta-GGA r²SCAN, as a closed shell. That state's bonds, charges and core levels are used to choose at most three atoms, within 5.5 Å of the defect. On that structure, r²SCAN, the screened hybrid HSE06 and the GGA PBEsol give each one's binding energy as the difference of two total energies (ΔSCF), without and with a whole core hole. Its electron leaves the cell, the valence electrons relax, and the atoms and the other core electrons are held. The hole has no spin, and there is no spin–orbit coupling. Such an energy holds a constant of the PAW file, so only its shift is given, from a reference in the same supercell. Our own code aligns each cell with the perfect one by its far atoms' core levels, and takes out the potential of a charged defect's images, as Kumagai and Oba's point charges (Phys. Rev. B 89, 195205) in the crystal's calculated static permittivity. Bader charges are from critic2, with the smooth valence density summed in the whole density's basins, so they can differ from all-electron ones. The warm-ups start from neutral atoms' density, which in a charged cell draws a harmless warning from VASP's mixer (BRMIX).", "definitions": "A positive shift is to a higher binding energy. It's that between two peaks of one sample, with one Fermi level, in the limit of few defects. A defect that moves the Fermi level also moves all the peaks together, which isn't counted. A charged defect's own potential is counted, with no screening by free carriers or by a nearby defect of the other sign. The initial-state part is from the Kohn–Sham core level in the ground state, and the screening part is the rest, which is negative where the electrons screen the hole better than at the reference. The final state is the one that an SCF with a closed shell reached, and there are no satellites, widths or intensities. Few atoms lie beside a dilute defect, so a shift doesn't show that its peak could be seen. A small v is a vacancy.", "lab_check": "This method missed its lab check, whose mark was a mean miss of 25%. On 36 shifts of a host's atom with one or two known bonds changed, r²SCAN's mean miss was 0.63 eV, or 56% of the measured shifts' mean size (59% in HSE06 and 52% in PBEsol). Of the 34 that were measured at 0.3 eV or more, it gave 33 the right sign and 1 almost no shift, but it gave the smaller shift of Si–H in silicon the wrong sign. All are lines of O, C, Si, Ge or As, so no metal's line was checked, and none was measured at a lone defect in a bulk crystal. They are of the same bond at a surface, at an interface or in a film, where its strain, screening and charge differ. Our shift was too large in 13 of the 14 where our defect was charged (mostly O–H), and too small in 15 of the 22 where it was neutral. On 6 shifts between two forms of a guest, mostly in heavily doped or implanted samples, r²SCAN's mean miss was 2.55 eV (89%), with every sign right. Most of that miss is from two shifts in SiO₂ between forms of opposite charge, which it made about 2.5 times too large.", "known_error": "In our tests in r²SCAN, a cell about twice as large moved 35 shifts at 16 charged defects by a mean 0.02 eV (1.5% of their mean size) and at most 0.08, and 12 shifts at 6 neutral ones by a mean 0.04 eV (6%) and at most 0.15, at a deep defect in silicon. A cutoff of 600 eV with harder PAW files for the light elements moved 20 shifts by a mean 0.01 eV (0.7%). Like atoms' core levels in the perfect cells differ by up to 0.04 eV, and mostly by under 0.01, so a shift of under 0.1 eV means little. Searching 61 defects again, with three times the random moves, found a lower state at 7 of their 183 stable charges (4%).", "notes": ["In our tests on a few gas molecules, this PAW file for Hf, with its frozen core, made Hf 4f shifts from the HfO₂ molecule's line about 0.3 eV (19%) larger than all-electron ΔSCF's in PySCF."], "lines": [{"line": "Zr 3d", "atom": "Zr2", "which": "the defect's own Zr", "neighbours_in_r²SCAN": "8 O at 2.08 to 2.52 Å", "Bader_charge_in_r²SCAN_e": 2.64, "against": "the line of Zr_Hf(0) in the same crystal", "shift_eV": {"r²SCAN": -0.47, "HSE06": -0.48, "PBEsol": -0.48}, "agreement_between_methods": "The three methods agree on the sign. They span 0.01 eV, or 2% of their mean size.", "parts_in_r²SCAN_eV": {"initial_state": -0.36, "screening": -0.11}, "alignment_and_images_included_in_r²SCAN_eV": -0.3, "reference_sites_in_r²SCAN": [{"neighbours": "7 O at 2.05 to 2.26 Å", "Bader_charge_e": 2.66}]}, {"line": "O 1s", "atom": "O1", "which": "part of the defect itself, on no site of O's own or sharing one", "neighbours_in_r²SCAN": "1 Zr at 2.08 Å, 2 Hf at 2.11 to 2.17 Å and 6 O at 2.34 to 2.70 Å", "Bader_charge_in_r²SCAN_e": -1.27, "against": "the mean line of O's sites in the perfect crystal", "shift_eV": {"r²SCAN": -1.53, "HSE06": -1.57, "PBEsol": -1.44}, "agreement_between_methods": "The three methods agree on the sign. They span 0.13 eV, or 9% of their mean size.", "parts_in_r²SCAN_eV": {"initial_state": -1.3, "screening": -0.23}, "alignment_and_images_included_in_r²SCAN_eV": -0.29, "reference_sites_in_r²SCAN": [{"share": 0.5, "neighbours": "4 Hf at 2.14 to 2.25 Å", "Bader_charge_e": -1.35, "shift_from_the_mean_eV": 0.24}, {"share": 0.5, "neighbours": "3 Hf at 2.04 to 2.14 Å", "Bader_charge_e": -1.29, "shift_from_the_mean_eV": -0.24}]}, {"line": "Hf 4f", "atom": "Hf4", "which": "the Hf whose bonds the defect changes most, or one of several such, which is on or near a site of its own, 2.1 Å from the nearest part of the defect", "neighbours_in_r²SCAN": "8 O at 2.05 to 2.36 Å", "Bader_charge_in_r²SCAN_e": 2.62, "against": "the line of Hf in the perfect crystal", "shift_eV": {"r²SCAN": -0.64, "HSE06": -0.67, "PBEsol": -0.62}, "agreement_between_methods": "The three methods agree on the sign. They span 0.05 eV, or 8% of their mean size.", "parts_in_r²SCAN_eV": {"initial_state": -0.57, "screening": -0.07}, "alignment_and_images_included_in_r²SCAN_eV": -0.27, "reference_sites_in_r²SCAN": [{"neighbours": "7 O at 2.04 to 2.25 Å", "Bader_charge_e": 2.65}]}], "structure_in_r²SCAN": {"shape": "One O lies between the sites, with 1 Zr at 2.08 Å, 2 Hf at 2.11 to 2.17 Å and 6 O at 2.34 to 2.70 Å. One Zr lies 0.38 Å from a 7-fold site of Hf, with 8 O at 2.08 to 2.52 Å. Those two atoms are 2.08 Å apart. Of the host's other atoms, these have drawn together: Hf–O from 3.73 to 2.78 Å.", "largest_force_eV_per_Å": 0.03, "triplet_above_the_closed_shell_at_this_structure_and_k_point_eV": 4.37, "nearest_and_most_shifted_atoms": {"columns": "atom, x, y and z (Å from the defect's middle), Bader charge (e), and initial-state shift (eV; Hf 4f, O 1s and Zr 3d) from its own site in the perfect crystal, or for one of the defect's own atoms from its reference", "rows": ["O1 0.907 -0.198 -0.472 -1.27 -1.30", "Zr2 -0.907 0.198 0.472 +2.64 -0.36", "O3 -0.182 2.063 -0.102 -1.28 -0.56", "Hf4 1.536 -2.143 0.061 +2.62 -0.57", "O5 0.174 -1.374 1.416 -1.28 -0.85", "O6 -0.403 1.004 2.381 -1.30 -0.30", "O7 -1.858 -1.188 -0.889 -1.37 -0.34", "Hf8 1.955 -0.098 -2.368 +2.65 -0.48", "O9 1.066 -1.938 -2.095 -1.28 -0.68", "O10 -2.397 -1.211 1.766 -1.34 -0.55", "O11 -2.374 1.380 -1.120 -1.35 -0.51", "O12 -2.798 1.464 1.548 -1.36 -0.68", "O13 2.787 1.443 -1.083 -1.34 -0.46", "O14 3.288 -1.154 -0.849 -1.35 -0.61", "O15 0.317 1.048 -2.790 -1.30 -0.31", "O16 2.285 1.462 1.543 -1.36 -0.42"]}, "references": {"Zr_Hf(0)": "One Zr lies on a 7-fold site of Hf, with 7 O at 2.05 to 2.26 Å."}, "primitive_cell_Å": ["5.1136 0.0000 -0.0068", "0.0000 5.1816 0.0000", "-0.8647 0.0000 5.2237"], "supercell_matrix": [[-1, 2, -1], [1, 2, 1], [2, -1, -1]], "nearest_image_Å": 12.4}, "run_times": ["r²SCAN relaxation in VASP, with core levels and a triplet's single point, 2 runs (144 to 145 atoms): 491 to 1,250 s each on 16 vCPUs (Intel Xeon).", "r²SCAN relaxation of the perfect cell in VASP, with core levels and Bader charges (144 atoms): 341 s on 16 vCPUs (AMD EPYC).", "r²SCAN single point in VASP, and its Bader charges in critic2, 3 runs (144 to 145 atoms): 203 to 300 s each on 16 vCPUs (AMD EPYC, Intel Xeon).", "r²SCAN single points without a core hole and with each, in VASP, from a semilocal warm-up, 4 runs (144 to 145 atoms): 433 to 1,926 s each on 16 vCPUs (AMD EPYC, Intel Xeon).", "HSE06 single point without a core hole, in VASP, from a semilocal warm-up, 3 runs (144 to 145 atoms): 1,096 to 2,156 s each on 16 vCPUs (AMD EPYC, Intel Xeon).", "HSE06 single point with a core hole, in VASP, from a semilocal warm-up, 7 runs (144 to 145 atoms): 1,254 to 1,944 s each on 16 vCPUs (AMD EPYC, Intel Xeon).", "PBEsol single points without a core hole and with each, in VASP, from a semilocal warm-up, 4 runs (144 to 145 atoms): 370 to 767 s each on 16 vCPUs (AMD EPYC).", "PBEsol single point without a core hole, in VASP, from a semilocal warm-up (144 atoms): 222 s on 16 vCPUs (AMD EPYC)."]}